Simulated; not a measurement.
{"step": "Ru(cymene)(tmm)* → Ru(cyclo[C(CH(CH3)2)CHCHC(CH2)CHCH])(tmm)* + H*", "covered_by": "H*, 16 in the cell, or 10.1 a nm²", "abbreviations": {"tmm": "trimethylenemethane, C4H6", "cymene": "p-cymene, C10H14"}, "face": "Ru(0001)", "about": "Part of a network of reactions for the thermal atomic layer deposition of Ru on itself. The slab was cut from the crystal at rev-vdW-DF2's lattice (a = 2.711, c = 4.276 Å), and is 6.4 Å thick, with its lowest 50% of atoms held. In rev-vdW-DF2's tests of this slab with Cl, CO and an adatom, a finer k-mesh than the energies' moved an energy of adsorption by up to 0.01 eV (0.5%), a wider cell (where the site was the same) by 0.01 eV (0.6%), and more held layers by 0.07 eV (3.3%), where the percentages are of those energies' mean size.", "method": "Plane-wave PAW DFT in our DFT code. rev-vdW-DF2 made the structures and vibrations, from starts that learned potentials proposed, and r²SCAN+rVV10, optB88-vdW and RPBE are single points on those structures. optB88-vdW is close kin to rev-vdW-DF2, so their agreement shows little. RPBE has no dispersion, so it binds large fragments too weakly, to the slab and to each other. A star marks what is adsorbed. Energies are electronic, with no zero-point energy unless they say so. PET-MAD ran with D3 dispersion. The slab is Ru100, with its lowest 50 atoms held, in a cell of 1.59 nm² by 25 Å, with a dipole correction. Its k-mesh is 2×2 shifted for structures and 3×3 shifted for energies, which are extrapolated from a Gaussian smearing of 0.2 eV. Each energy had a search for lower electronic states. rev-vdW-DF2's also tested for a magnet, and the other methods have spin only where it found one. In a bond or a structure the slab's atoms are marked (s) and the layer's (l), and z is from the slab's highest atom under the layer alone. Atoms count as bonded within 1.22 times the sum of their covalent radii plus 0.1 Å, and hollows of different stacking aren't told apart. Wavenumbers are with the slab held still, so by the reduced mass the stretch of a bond to one of its atoms is too low, by up to about half where that atom is much the lighter. The layer is held still too, so the stretch of a heavy atom's bond to one of its light atoms can be several times too low. The layer's copies are spectators, and whatever the equation names is added to them. Every structure has that same count, which stay whole on the slab but are arranged anew, and its energy is taken against the layer alone, as its own search arranged it, which needn't be the lowest way. What is added can squeeze the spectators into the rest of a small cell, which can cost more than on a wide face at this coverage. Only a metal atom that is added, bare or in a complex, may bond to spectators, and not if one of its ligands is their like. Any other bond to one counts as another species, and so as another step. Whether such a layer would form, or last at a process's temperature, isn't tested here. Each reactant and product is at its lowest found, in a cell of its own with the whole layer. But Ru(cymene)(tmm)* was sought by landing the free molecule, so a lower form may lie behind a barrier. A path may pass through such a form, and the values still count from the given one.", "the_layer_alone_in_rev-vdW-DF2": {"copies_by_their_bonds": {"H to 3 Ru": 16}}, "search": "The learned potential PET-MAD began 18 scans and 40 guesses with the bonds half made, tried tops in 64 further arrangements of the spectators, and refined the lowest. DFT tried 3 of its lowest paths, and a lower one may exist. Moves between sites, of the spectators too, are taken to be faster than the step.", "known_errors": ["Against 15 barriers of small molecules on Ru, Rh, Ir and NiAl, derived from measurements (three are those of functionals that match molecular beams, one of them RPBE), the mean absolute error was 0.41 eV (46% of the mean size) in rev-vdW-DF2, 0.50 (55%) in r²SCAN+rVV10, 0.35 (39%) in optB88-vdW and 0.16 (18%) in RPBE. On average rev-vdW-DF2 put the 7 from the gas 0.56 eV (77%) too low, the 5 splittings on the surface 0.29 eV (31%) too low and the 3 recombinations 0.28 eV (22%) too high. In rev-vdW-DF2, 29 differences between them of over 0.2 eV (0.87 on average) were 58% off, and 86% had the right sign. So rev-vdW-DF2 missed our pass mark (0.2 eV and 25%, with differences under 50% off and 85% right in sign). RPBE met it. Trends between faces are barely tested. No measured case had a halogen, a precursor or a large ligand, or was on Mo or a silicide.", "In all 26 whole reactions that were checked against tabulated enthalpies (of metal halides, carbonyls and RuO₄), all four methods put the way from the gaseous precursor to the film too far uphill, by a mean 1.6 to 1.9 eV a molecule (47% to 57% of the mean size). Their spread doesn't show this error, and how it's shared among the steps is unknown.", "That check is of clean faces. Among spectators only two values were checked, water's binding among O on Ru and CO's barrier to burning among O on Rh (with 0.44 of a layer, against the measured 0.5), and the mean absolute error was 0.18 eV (20% of the mean size) in rev-vdW-DF2, 0.33 (37%) in r²SCAN+rVV10, 0.18 (21%) in optB88-vdW and 0.27 (30%) in RPBE. These are too few for a pass.", "A lower arrangement may exist. A fragment that is no step's reactant has seldom had such a start.", "Of 161 random states and tops on covered faces, a search twice as long from another seed found one lower by over 0.1 eV for 29 (18%), by 1.12 eV at most, and only a higher one for 25. It found one for 1 of the 2 that had none.", "In 14 random cases with no spin in the narrower cells, VASP's r²SCAN+rVV10 gave the saddles' heights over their two ends within 0.008 eV of this program's on average (1.0% of their mean size), and 0.04 eV at worst."], "outcome": "The top is a saddle that was converged on DFT's forces, with a negative curvature along its mode. DFT relaxations from its two sides gave the structures before and after it. Those could stop at 0.05 eV/Å, so either may be a shelf and no true minimum.", "top_above_the_reactants_eV": {"covered": {"rev-vdW-DF2": 0.3, "r²SCAN+rVV10": 0.32, "optB88-vdW": 0.37, "RPBE": 0.26, "range": "0.11 eV, 35% of their mean size (0.07 eV without RPBE)"}, "clean": {"rev-vdW-DF2": 0.33, "r²SCAN+rVV10": 0.34, "optB88-vdW": 0.41, "RPBE": 0.38}}, "top_above_the_free_molecule_eV": {"covered": {"rev-vdW-DF2": -1.05, "r²SCAN+rVV10": -1.48, "optB88-vdW": -0.98, "RPBE": 1.76, "range": "3.24 eV, 246% of their mean size (0.50 eV without RPBE)", "signs": "differ, but only by RPBE's"}, "clean": {"rev-vdW-DF2": -1.46, "r²SCAN+rVV10": -1.94, "optB88-vdW": -1.32, "RPBE": 1.42}}, "rise_of_the_top_from_the_clean_face_eV": {"rev-vdW-DF2": 0.42, "r²SCAN+rVV10": 0.46, "optB88-vdW": 0.35, "RPBE": 0.34, "range": "0.12 eV, 31% of their mean size (0.11 eV without RPBE)", "signs": "agree"}, "rates": {"about": "By transition-state theory, at kT/h over the highest in free energy of the top and the two sides, with no tunnelling, diffusion or count of equivalent paths. Where two fragments meet, a constant is per site, and is to be multiplied by both coverages. The adsorbate's atoms vibrate harmonically on a rigid slab, with imaginary modes and those under 50 cm⁻¹ raised to that, which understates the entropy of what is loosely bound. They leave out the layer's own vibrations and the entropy of its arrangements. The products apart have no energy here, so no rise to them is counted.", "°C": [200, 300, 400], "forward": {"rev-vdW-DF2_zero_point_change_to_the_top_eV": -0.12, "rev-vdW-DF2_prefactor_over_the_top_at_300_°C_per_s": "7.1e+12", "log10_rate_constant_per_s": {"rev-vdW-DF2": [10.8, 11.2, 11.5], "r²SCAN+rVV10": [10.6, 11.0, 11.4], "optB88-vdW": [10.1, 10.6, 11.0], "RPBE": [11.3, 11.6, 11.9], "range": [1.2, 1.0, 0.9], "range_without_RPBE": [0.7, 0.6, 0.5]}}, "from_the_gas": {"about": "Of an ideal gas that is trapped at every collision, and then either leaves or takes this step, on 15 sites a nm². It assumes a free way to where the path begins, which may be a ready hole in the layer, so the real chance may be orders of magnitude lower.", "collisions_per_site_and_s_at_10_Pa": [4700.0, 4300.0, 4000.0], "log10_chance_per_collision_if_the_way_in_is_free": {"rev-vdW-DF2": [0.0, 0.0, 0.0], "r²SCAN+rVV10": [0.0, 0.0, 0.0], "optB88-vdW": [0.0, 0.0, 0.0], "RPBE": [-23.2, -20.1, -17.9], "range": [23.2, 20.1, 17.9], "range_without_RPBE": [0.0, 0.0, 0.0]}}}, "in_rev-vdW-DF2": {"apart": {"Ru(cymene)(tmm)*": "C to 1 Ru (×3); H to 1 Ru", "H*": "H to 3 Ru"}, "along_the_path": {"before": {"eV_against_the_top_on_the_structures_mesh": -0.18, "parting_C12–H14_Å": 1.14, "bonded": "H to 1 Ru; C to 1 Ru (×2)"}, "top": {"eV_against_the_top_on_the_structures_mesh": 0.0, "parting_C12–H14_Å": 1.44, "bonded": "C to 1 Ru (×3); H to 1 Ru"}, "after": {"eV_against_the_top_on_the_structures_mesh": -0.65, "parting_C12–H14_Å": 2.47, "bonded": "C to 1 Ru (×3); H to 3 Ru"}}, "at_the_top": {"bonds_to_the_slab_Å": {"C12–Ru(s)": [2.31], "H14–Ru(s)": [1.72], "C17–Ru(s)": [2.29], "C34–Ru(s)": [2.29]}, "own_bonds_Å": {"Ru1–C2": 2.17, "Ru1–C5": 2.03, "C2–C5": 1.44, "Ru1–C6": 2.18, "C5–C6": 1.44, "Ru1–C9": 2.19, "C5–C9": 1.44, "Ru1–C16": 2.25, "C12–C16": 1.47, "Ru1–C17": 2.31, "C16–C17": 1.46, "Ru1–C19": 2.22, "C17–C19": 1.45, "Ru1–C21": 2.3, "C19–C21": 1.44, "C21–C22": 1.53, "C22–C24": 1.53, "C22–C28": 1.53, "Ru1–C32": 2.21, "C21–C32": 1.44, "Ru1–C34": 2.31, "C16–C34": 1.46, "C32–C34": 1.45}, "bader_charge_e": -0.09, "bader_charges_e": {"Ru1": 0.68, "C2": -0.13, "C5": -0.07, "C6": -0.13, "C9": -0.14, "C12": -0.12, "C16": -0.09, "C17": -0.18, "C19": -0.11, "C21": -0.12, "C22": 0.06, "C24": 0.03, "C28": 0.01, "C32": -0.12, "C34": -0.18}, "work_function_eV": {"the_layer_alone": 5.28, "with_it": 4.17}, "wavenumbers_cm-1": "883i 38 44 49 65 77 83 97 100 135 158 166 191 220 259 264 280 294 306 334 353 364 368 381 386 410 422 429 451 455 485 533 582 588 662 735 742 749 756 759 764 791 807 853 861 869 879 888 892 906 932 946 948 973 996 1010 1012 1023 1059 1087 1097 1113 1117 1168 1192 1232 1257 1267 1291 1305 1331 1336 1346 1365 1374 1394 1406 1423 1426 1440 1444 1445 1448 1454 1462 1725 2669 2921 2948 2953 2985 3009 3012 3022 3031 3034 3038 3040 3054 3055 3102 3114 3117 3119 3124", "to_the_nearest_spectators_Å": ["H26–H(l) 2.49", "H20–H(l) 2.49", "H23–H(l) 2.52"], "structure_Å": "Ru1 0.00 0.00 4.13; C2 1.00 0.79 5.90; H3 1.10 1.87 5.90; H4 1.89 0.23 6.20; C5 -0.29 0.20 6.13; C6 -0.34 -1.22 5.91; H7 0.51 -1.82 6.23; H8 -1.31 -1.72 5.91; C9 -1.39 0.93 5.55; H10 -2.38 0.48 5.54; H11 -1.35 2.02 5.54; C12 -2.27 1.45 2.29; H13 -2.16 2.32 2.95; H14 -2.61 2.47 1.33; H15 -3.16 0.88 2.58; C16 -1.03 0.66 2.25; C17 -1.08 -0.80 2.25; H18 -2.03 -1.29 2.47; C19 0.14 -1.54 2.55; H20 0.04 -2.61 2.74; C21 1.45 -0.93 2.61; C22 2.69 -1.73 3.02; H23 3.10 -2.17 2.07; C24 2.39 -2.92 3.92; H25 3.32 -3.48 4.10; H26 1.68 -3.63 3.48; H27 1.99 -2.59 4.90; C28 3.80 -0.86 3.59; H29 4.67 -1.50 3.84; H30 3.48 -0.35 4.51; H31 4.16 -0.11 2.87; C32 1.45 0.51 2.54; H33 2.38 1.05 2.73; C34 0.27 1.31 2.25; H35 0.32 2.38 2.48; Ru(s) -2.42 1.41 -0.02; Ru(s) -1.07 -0.96 -0.04; Ru(s) 0.32 1.42 -0.04; H(l) 1.65 -4.04 1.02; H(l) -1.07 -4.03 1.02; H(l) 4.37 -4.08 1.03"}}, "notes": ["In RPBE the reactant lies above the free molecule at this structure, so barriers and rates from that state mean little there."], "doubts": ["The barrier to getting through the layer from the gas has no estimate here, and may be what limits this step."], "run_times": ["a search for a fragment's layers with the learned potential PET-MAD (138 atoms): 2,236 s on 16 vCPUs (AMD EPYC).", "anneals by molecular dynamics, and relaxations with a learned potential, and not DFT (116 atoms): 110 s on one shared H100.", "relaxations with a learned potential, and not DFT (116 atoms): 1 s on one shared H100.", "rev-vdW-DF2 relaxation of a slab in our DFT code, 5 runs (116 atoms): 65 to 295 s each on 16 vCPUs (AMD EPYC, Intel Xeon).", "rev-vdW-DF2 single point on a slab in our DFT code, with a search for lower electronic states, 3 runs (116 atoms): 39 to 776 s each on 16 vCPUs (AMD EPYC).", "a search for a fragment's poses with the learned potential PET-MAD (135 atoms): 1,266 s on 16 vCPUs (AMD EPYC).", "a search for a step's saddles with the learned potential PET-MAD, 2 runs (135 to 151 atoms): 866 to 1,715 s each on 16 vCPUs (AMD EPYC, Intel Xeon).", "a search for a fragment's poses among spectators with the learned potential PET-MAD (151 atoms): 578 s on 16 vCPUs (AMD EPYC).", "rev-vdW-DF2 search for a saddle and its ends in our DFT code, with the learned potential PET-MAD choosing the steps (151 atoms): 2,988 s on 16 vCPUs (AMD EPYC).", "r²SCAN+rVV10 single point on a slab in our DFT code, with a search for lower electronic states, 2 runs (116 to 151 atoms): 365 to 493 s each on 16 vCPUs (AMD EPYC).", "optB88-vdW single point on a slab in our DFT code, with a search for lower electronic states, 2 runs (116 to 151 atoms): 90 to 294 s each on 16 vCPUs (AMD EPYC, Intel Xeon).", "RPBE single point on a slab in our DFT code, with a search for lower electronic states, 2 runs (116 to 151 atoms): 61 to 95 s each on 16 vCPUs (AMD EPYC).", "a run of our DFT code that needed more memory (151 atoms): 1,384 s on 16 vCPUs (AMD EPYC).", "rev-vdW-DF2 single point on a slab in our DFT code, with a search for lower electronic states (151 atoms): 548 s on 32 vCPUs (Intel Xeon).", "rev-vdW-DF2 force constants of an adsorbate by finite differences in our DFT code, 6 runs (151 atoms): 1,481 to 4,412 s each on 16 vCPUs (AMD EPYC, Intel Xeon)."]}